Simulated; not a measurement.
{"formula": "Ho3CuSiS7", "space_group": "P6_3", "property": "band gap under pressure", "method": {"name": "r²SCAN, from cells of slightly less and more volume with the shape and atoms relaxed, at 0 K", "program": "our DFT code", "known_error": "In our tests of r²SCAN on nine mostly stiff crystals without moments, the gap's dE/d ln V was on average 1.0 eV from the measured one and its dE/dP 7 meV per GPa, though a soft crystal's error per GPa can be many times that; none of those tests used our PAW files with 4f in the core."}, "notes": ["With 4f held in the core, the band edges are those of the other electrons, and the real crystal may have a 4f level between them.", "The remaining notes are on the crystal's structure and ground state.", "Ho is calculated as trivalent, with its 4f electrons held in the core, so their moment and levels are left out. Its PAW file is pslibrary's, regenerated with an added f projector that was set by agreement with VASP.", "r²SCAN puts Cu's and Ag's filled d levels too high, so such a compound's gap is typically 0.6 to 1.1 eV too narrow, and can close."], "values": {"gap_slope_with_pressure_meV_per_GPa": -37.2, "gap_slope_with_log_volume_eV": 2.75, "least_direct_gap_slope_with_log_volume_eV": 2.28, "hydrostatic_bulk_modulus_GPa": 74.1}, "structure": {"cell": {"a": 9.817, "c": 5.685}, "sites": [["Ho", "6c", 0.1303, 0.3576, 0], ["Cu", "2a", 0, 0, 0.4515], ["Si", "2b", "1/3", "2/3", 0.5892], ["S", "2b", "1/3", "2/3", 0.2197], ["S", "6c", 0.0958, 0.2579, 0.4687], ["S", "6c", 0.1058, 0.5824, 0.7388]], "relaxed_in": "r²SCAN", "starting_structure": "a calculated one from the Materials Project"}, "ground_state": {"method": "r²SCAN", "program": "our DFT code", "energy_above_hull_meV_per_atom": 0, "band_gap_eV": 2.1, "magnetic_order_without_4f_moments": "none"}, "notes_on_the_results": {"notes": ["With 2% less and more volume (steps of 0.02 in ln V), and the shape and atoms relaxed, the pressure changes by +1.58 and −1.38 GPa, which is a bulk modulus of 74.1 GPa. Each 1% of volume changes a by 0.25% and c by 0.51%.", "The r²SCAN gap changes by −53 meV when squeezed and by +58 meV when stretched, so dE/d ln V is 2.75 eV and dE/dP is −37.2 meV per GPa.", "The least direct gap changes by −43 meV when squeezed and by +48 meV when stretched, so its dE/d ln V is 2.28 eV and its dE/dP is −30.8 meV per GPa."]}, "run_times": {"this_property": ["Our DFT code, r²SCAN relaxation in a fixed cell, 7 runs (24 atoms, 112 k-points): from 27 s to 62 s (both of those: 4 steps) on 16 vCPUs (AMD EPYC), summing to 5.1 min.", "Our DFT code, r²SCAN single point with band energies, 3 runs (24 atoms, 36 k-points, bands at 36 k-points): 18 to 20 s each on 16 vCPUs (AMD EPYC), summing to 56 s.", "Together these used 97 vCPU-minutes."]}}